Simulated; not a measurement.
{"formula": "RbIO3", "space_group": "R3m", "property": "band gap", "method": {"name": "HSE06, without phonons or spin–orbit coupling, but for the values that name the coupling", "program": "dft", "known_error": "In our tests on 150 semiconductors to which it gave 1 to 4 eV, HSE06 missed the measured gap by 0.3 eV on average, and was up to about 1 eV too narrow in ionic ones."}, "notes": ["The change that spin–orbit coupling makes to the gap is from HSE06 made self-consistent with it.", "In our tests on 16 gaps under 4 eV, HSE06 with the coupling was 0.2 eV narrower than measured on average, and it can be 1 eV narrower in an ionic crystal.", "Coordinates of k are in the reciprocal axes of the conventional cell."], "values": {"band_gap_eV": 3.97, "gap_type": "direct", "valence_top_at": "zone-boundary point k = (0, 0, 1.5)", "conduction_bottom_at": "zone-boundary point k = (0, 0, 1.5)", "least_direct_gap_eV": 3.97, "band_gap_with_spin_orbit_eV": 3.74, "least_direct_gap_with_spin_orbit_eV": 3.74}, "measured": ["The measured optical gap is 4 eV, at an unstated temperature, taken here to be of the form with space group R3m (quoted by Wang et al., New Journal of Chemistry, 2023).", "A measured optical gap includes the effect of vibrations, which usually narrow it, by as much as 1 eV in the widest gaps. The exciton's binding lowers it too, and only some calculations include that. It can lie above a calculated one where the gap is indirect or forbidden, or where it is read from a Tauc plot, which depends on the kind of transition that is assumed.", "Measured: band gap 4.0 eV (powder).", "Measured: optical gap 4.0 eV (at an unstated temperature)."], "structure": {"cell": {"a": 6.404, "c": 7.915}, "sites": [["Rb", "3a", 0, 0, 0], ["I", "3a", 0, 0, 0.4878], ["O", "9b", 0.1445, 0.8555, 0.3796]], "relaxed_in": "r²SCAN", "starting_structure": "a calculated one from the Materials Project"}, "ground_state": {"method": "r²SCAN", "program": "dft", "energy_above_hull_meV_per_atom": 0, "band_gap_eV": 3.23, "band_gap_with_spin_orbit_eV": 3.01, "magnetic_order": "none"}, "run_times": {"this_property": ["HSE06 single point with band energies, 2 runs (5 atoms, 54 k-points): 9 s (bands at 2 k-points) and 10 s (bands at 1 k-point) on 16 vCPUs (AMD EPYC).", "HSE06+SOC single point with band energies (5 atoms, 54 k-points, bands at 2 k-points): 44 s on 16 vCPUs (AMD EPYC).", "Together these used 17 vCPU-minutes."]}}